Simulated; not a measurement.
{"formula": "Sr3In2(PO4)4", "space_group": "P2_1/c", "property": "relaxed structure and formation energy", "method": {"name": "r²SCAN", "program": "dft", "known_error": "On oxides and halides in our tests, it missed measured formation enthalpies by 0.07 eV per atom and volumes by 1% on average. Its competing phases and elements may have used any of our builds. Put on one zero, their energies agreed within 0.13 meV per atom in nine of ten, but about one magnetic run in fifty ended in another state."}, "notes": ["A learned potential took the relaxation's first steps, and DFT finished it. No distortion of lower symmetry was looked for, except any that an order of spins or orbitals brings, so the crystal may be unstable against one.", "The hull is built from a list of measured and predicted phases of these elements, in the same method. Most of those were relaxed by a learned potential and then loosely by DFT, which in a few left the potential's cell as it was.", "A label such as Sr1 counts that element's sites, in the structure's order.", "Our list of phases has no other structure of this formula, so none was compared.", "The gap in r²SCAN is typically 20 to 30% too narrow, by our tests."], "values": {"formation_energy_eV_per_atom": -2.731, "energy_above_hull_meV_per_atom": 0, "cohesive_energy_eV_per_atom": 5.5, "band_gap_eV": 4.75, "gap_is_direct": true, "least_direct_gap_eV": 4.75, "density_g_per_cm3": 4.28, "volume_Å3_per_atom": 13.54, "magnetic_order": "none", "dimensions_of_bonding": 3, "is_polar": false, "nearest_neighbours_Å": {"P–O": 1.52, "In–O": 2.11, "Sr–O": 2.46}, "neighbours": {"Sr1": "10 O at 2.57 to 2.89 Å", "Sr2": "8 O at 2.46 to 3.01 Å", "In": "6 O at 2.11 to 2.21 Å [InO₆ octahedron, angles 78 to 101°]", "P1 and P2": "4 O at 1.52 to 1.57 Å", "O1 and O2": "1 P at 1.55 Å, 1 In at 2.17 to 2.21 Å (P–O–In 125 to 137°) and 2 Sr at 2.57 to 2.88 Å", "O3": "1 P at 1.52 Å and 3 Sr (1 at 2.54, 1 at 2.83 and 1 at 2.89 Å)", "O4, O5 and O8": "1 P at 1.54 to 1.57 Å, 1 In at 2.13 to 2.15 Å (P–O–In 121 to 141°) and 1 Sr at 2.59 to 2.68 Å", "O6": "1 P at 1.52 Å and 2 Sr at 2.46 and 2.75 Å", "O7": "1 P at 1.54 Å, 1 In at 2.11 Å (P–O–In 139°) and 1 Sr at 3.01 Å"}, "shortest_distances_of_other_pairs_Å": {"Sr–P": 3.27, "Sr–Sr": 3.92, "Sr–In": 3.93}, "lowest_mixture_of_other_formulas": [{"formula": "Sr3(PO4)2", "space_group": "R-3m", "share_of_atoms": 0.52, "formation_energy_eV_per_atom": -3.162, "structure_is_from": "the Materials Project"}, {"formula": "InPO4", "space_group": "Cmcm", "share_of_atoms": 0.48, "formation_energy_eV_per_atom": -2.253, "structure_is_from": "the Materials Project"}], "energy_above_that_mixture_meV_per_atom": -6}, "structure": {"cell": {"a": 8.721, "b": 9.716, "c": 8.89, "beta": 116.03}, "sites": [["Sr", "2a", 0, 0, 0], ["Sr", "4e", 0.2493, 0.158, 0.4483], ["In", "4e", 0.265, 0.6359, 0.27], ["P", "4e", 0.0321, 0.6333, 0.8499], ["P", "4e", 0.4098, 0.5784, 0.6954], ["O", "4e", 0.0408, 0.5087, 0.2303], ["O", "4e", 0.0749, 0.704, 0.7163], ["O", "4e", 0.0972, 0.2236, 0.6251], ["O", "4e", 0.1932, 0.5979, 0.0098], ["O", "4e", 0.2833, 0.6204, 0.5166], ["O", "4e", 0.3257, 0.0377, 0.2474], ["O", "4e", 0.4155, 0.0407, 0.7963], ["O", "4e", 0.4485, 0.7048, 0.816]], "relaxed_in": "r²SCAN", "before_relaxation": {"source": "a guess, made by putting other elements into another crystal's structure, and relaxing or resizing it with learned potentials", "space_group": "P2_1/c", "cell": {"a": 8.766, "b": 9.717, "c": 8.895, "beta": 116.01}, "sites": [["Sr", "2a", 0, 0, 0], ["Sr", "4e", 0.2498, 0.1553, 0.4524], ["In", "4e", 0.2652, 0.6368, 0.2705], ["P", "4e", 0.0305, 0.6336, 0.8483], ["P", "4e", 0.4083, 0.5781, 0.6959], ["O", "4e", 0.0425, 0.5085, 0.2308], ["O", "4e", 0.0736, 0.7042, 0.7158], ["O", "4e", 0.0984, 0.2241, 0.6264], ["O", "4e", 0.1909, 0.5986, 0.0091], ["O", "4e", 0.2836, 0.6202, 0.5172], ["O", "4e", 0.3228, 0.0361, 0.2488], ["O", "4e", 0.4172, 0.0382, 0.7937], ["O", "4e", 0.4489, 0.7056, 0.816]]}}, "notes_on_the_results": {"notes": ["Through its 10 O, Sr1 shares faces with 2 Sr, edges with 2 Sr, 2 In and 4 P, and corners with 2 In and 2 P. Through its 8 O, Sr2 shares a face with 1 Sr, edges with 1 Sr, 2 In and 3 P, and corners with 2 Sr, 1 In and 2 P. Through its 6 O, In shares edges with 3 Sr, and corners with 2 Sr and 6 P. Through its 4 O, P1 shares edges with 3 Sr, and corners with 2 Sr and 3 In. Through its 4 O, P2 shares edges with 2 Sr, and corners with 1 Sr and 3 In.", "The formation energy is relative to fcc Sr (ferromagnetic in r²SCAN, unlike the real metal; the moments lower that metal by about 8 meV per Sr atom), tetragonal In, black P (measured enthalpies usually start from red P or else from white P, which lies higher) and O₂ molecules.", "The relaxed crystal is itself among the listed phases, one built by analogy with a form of Ba₃In₂P₄O₁₆.", "No moments survive from a start with parallel spins.", "The band gap is direct, at Γ."]}, "run_times": {"relaxation_and_ground_state": ["The learned potential PET-MAD, first guess at the structure, which DFT may not use (50 atoms): 22 s on 4 vCPUs (AMD EPYC).", "r²SCAN single point, 2 runs (50 atoms): 18 s (16 k-points, spin-polarised) and 25 s (60 k-points) on 16 vCPUs (AMD EPYC).", "r²SCAN relaxation (50 atoms, 16 k-points, 5 steps): 16 s on 16 vCPUs (AMD EPYC).", "r²SCAN single point with band energies, 2 runs (50 atoms, 16 k-points): 12 s (bands at 5 k-points) and 36 s (bands at 59 k-points) on 16 vCPUs (AMD EPYC).", "Together these used 30 vCPU-minutes."]}}